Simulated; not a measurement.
{"formula": "HfB2O5", "space_group": "P2_1/c", "property": "the elastic constants, and the bulk, shear and Young's moduli", "method": {"name": "small strains, starting from the crystal as relaxed in optB88-vdW", "program": "VASP 6.6.1", "run_in": "optB88-vdW", "as_run": ["VASP strained the relaxed crystal, in optB88-vdW."], "in_general": "The cell is strained slightly along each independent direction, its atoms are relaxed, and the elastic constants are read from the stresses, in the ground state's own method and magnetic order. The moduli are Hill's means for a dense polycrystal at 0 K. They say how a perfect crystal gives at first, and nothing of when it yields or breaks. Our DFT code, VASP or ABINIT gives the forces and stresses, and our own scripts fit the constants to them. Outside our DFT code they also relax the atoms, and they correct VASP's stress for its cutoff."}, "notes": ["VASP strained the relaxed crystal, in optB88-vdW."], "structure": {"cell": {"a": 4.402, "b": 6.941, "c": 9.011, "beta": 90.77}, "sites": [["Hf", "4e", 0.0017, 0.1129, 0.1708], ["B", "4e", 0.4642, 0.0864, 0.6659], ["B", "4e", 0.4733, 0.729, 0.5766], ["O", "4e", 0.2132, 0.5896, 0.8212], ["O", "4e", 0.2323, 0.5964, 0.532], ["O", "4e", 0.3034, 0.1554, 0.8077], ["O", "4e", 0.3284, 0.6053, 0.1506], ["O", "4e", 0.3458, 0.2211, 0.5542]], "relaxed_in": "optB88-vdW", "starting_structure": "a calculated one from the Materials Project"}, "values": {"bulk_modulus_in_GPa": 230, "shear_modulus_in_GPa": 141, "Young's_modulus_in_GPa": 350}, "notes_on_the_results": {"notes": ["Elastic constants in GPa (atoms relaxed under strains of about 1%, x along a and y in the plane of a and b): C₁₁ = 400, C₁₂ = 141, C₁₃ = 108, C₂₂ = 445, C₂₃ = 153, C₃₃ = 438, C₄₄ = 150, C₅₅ = 134, C₆₆ = 130, C₁₅ = −27.1, C₂₅ = −1.0, C₃₅ = −25.8, C₄₆ = −9.3.", "A polycrystal, by Hill's mean: bulk modulus 230 GPa, shear modulus 141 GPa, Young's modulus 350 GPa, Poisson's ratio 0.25."]}, "run_times": {"this_calculation": ["The learned potential PET-OMat, finite-difference Hessian to precondition DFT's relaxation, 9 runs (32 atoms): 13 to 21 s each on 4 vCPUs (AMD EPYC), summing to 2.7 min.", "VASP, optB88-vdW relaxation in a fixed cell for the elastic constants, 9 runs (32 atoms, 72 k-points): from 4.1 min to 15 min (both of those: 3 steps) on 32 vCPUs (AMD EPYC), summing to 83 min.", "Together these used 44 vCPU-hours."]}}